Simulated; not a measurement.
{"formula": "Hf2TaSn", "space_group": "P4/mmm", "property": "electric field gradients and quadrupole couplings", "method": {"name": "r²SCAN", "program": "dft", "known_error": "In our tests on 74 crystals, 83 quadrupole couplings of various elements lay typically 10% from the measured ones, and within 25% four times in five, though small ones can be far off."}, "notes": ["The gradients are for atoms at rest. Vzz is the tensor's principal value of largest size. A coupling is the size of eQVzz/h, for the isotope's tabulated quadrupole moment Q (Stone, IAEA, INDC(NDS)-0833, 2021).", "Spin–orbit coupling is left out, which can move the gradients at and beside Hf, Ta and Sn. In our tests it moved some heavy elements' by next to nothing, and Bi's in Bi₂Se₃ by over half."], "caution": "Some of these results are doubtful; see the notes after them.", "values": {"sites": {"Hf": {"Vzz_1e21_V_per_m2": -2.18, "asymmetry": 0.0, "Vzz_axis": "along c (towards a neighbouring Hf)", "isotope": "177Hf", "quadrupole_coupling_size_MHz": 178, "highest_NQR_line_MHz": 38.1}, "Ta": {"Vzz_1e21_V_per_m2": 26.8, "asymmetry": 0.0, "isotope": "181Ta", "quadrupole_coupling_size_MHz": 2052, "highest_NQR_line_MHz": 440}, "Sn": {"Vzz_1e21_V_per_m2": -1.52, "asymmetry": 0.0}}}, "structure": {"cell": {"a": 3.591, "c": 6.397}, "sites": [["Hf", "2g", 0, 0, 0.2403], ["Ta", "1c", 0.5, 0.5, 0], ["Sn", "1d", 0.5, 0.5, 0.5]], "relaxed_in": "r²SCAN", "starting_structure": "a calculated one from the Alexandria database"}, "ground_state": {"method": "r²SCAN", "program": "dft", "energy_above_hull_meV_per_atom": 58, "magnetic_order": "none"}, "notes_on_the_results": {"notes": ["At Ta and Sn, a coarser mesh of k-points may change the gradient by up to a quarter, or by 0.04 × 10²¹ V/m² where it is small."]}, "run_times": {"this_property": ["r²SCAN single point with electric field gradients (4 atoms, 11,616 k-points): 14 s on 16 vCPUs (AMD EPYC).", "r²SCAN single point with electric field gradients (4 atoms, 4,608 k-points): 33 s on 4 vCPUs (AMD EPYC).", "Together these used 5.9 vCPU-minutes."]}}